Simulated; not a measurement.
{"formula": "Ba3Fe2Ta6O21", "space_group": "C2/c", "property": "electric field gradients and quadrupole couplings", "method": {"name": "r²SCAN+U (U = 2.5 eV on Fe)", "program": "dft", "known_error": "In our tests on 74 crystals, none a known magnet or with a U, 83 quadrupole couplings lay typically 10% from the measured ones, but small ones can be far off, and in four salts with nearly degenerate d orbitals Fe's Mössbauer splittings were mostly 1.6 to 3 times too large."}, "notes": ["The gradients are for atoms at rest. Vzz is the tensor's principal value of largest size. A coupling is the size of eQVzz/h, for the isotope's tabulated quadrupole moment Q (Stone, IAEA, INDC(NDS)-0833, 2021). A site's number counts its element's sites in the structure's order.", "Spin–orbit coupling is left out, which can move the gradients at and beside Ta. In our tests it moved some heavy elements' by next to nothing, and Bi's in Bi₂Se₃ by over half.", "The gradients are those of the magnetic state, whose order, uneven filling of the orbitals or slight distortion can give a site a gradient or an asymmetry that the structure's symmetry forbids. Where it makes a site's atoms differ, the largest is given. An NQR line leaves out the hyperfine field of that order, which would split it.", "The remaining notes are on the crystal's structure and ground state.", "In our tests on oxides, the gap in r²SCAN with a U missed measured ones by 0.5 eV on average, and was about as often too wide as too narrow.", "r²SCAN+U can choose the wrong magnetic order, or give one to a crystal that really has none."], "caution": "Some of these results are doubtful; see the notes after them.", "values": {"sites": {"Ba1": {"Vzz_1e21_V_per_m2": 8.57, "asymmetry": 0.48, "isotope": "137Ba", "quadrupole_coupling_size_MHz": 48.9, "highest_NQR_line_MHz": 25.4}, "Ba2": {"Vzz_1e21_V_per_m2": 8.17, "asymmetry": 0.6, "isotope": "137Ba", "quadrupole_coupling_size_MHz": 46.6, "highest_NQR_line_MHz": 24.7}, "Fe": {"Vzz_1e21_V_per_m2": 1.67, "asymmetry": 0.72}, "Ta1": {"Vzz_1e21_V_per_m2": 8.04, "asymmetry": 0.4, "isotope": "181Ta", "quadrupole_coupling_size_MHz": 616, "highest_NQR_line_MHz": 130}, "Ta2": {"Vzz_1e21_V_per_m2": 12.0, "asymmetry": 0.57, "isotope": "181Ta", "quadrupole_coupling_size_MHz": 916, "highest_NQR_line_MHz": 190}, "Ta3": {"Vzz_1e21_V_per_m2": -16.2, "asymmetry": 0.22, "isotope": "181Ta", "quadrupole_coupling_size_MHz": 1243, "highest_NQR_line_MHz": 265}, "O1": {"Vzz_1e21_V_per_m2": -2.22, "asymmetry": 0.84, "Vzz_axis": "along b", "isotope": "17O", "quadrupole_coupling_size_MHz": 1.37, "highest_NQR_line_MHz": 0.373}, "O2": {"Vzz_1e21_V_per_m2": 2.53, "asymmetry": 0.62, "Vzz_axis": "at 86° to its shortest bond (to Ta)", "isotope": "17O", "quadrupole_coupling_size_MHz": 1.56, "highest_NQR_line_MHz": 0.441}, "O3": {"Vzz_1e21_V_per_m2": -2.0, "asymmetry": 0.85, "Vzz_axis": "at 75° to its shortest bond (to Ta)", "isotope": "17O", "quadrupole_coupling_size_MHz": 1.24, "highest_NQR_line_MHz": 0.335}, "O4": {"Vzz_1e21_V_per_m2": -2.6, "asymmetry": 0.74, "Vzz_axis": "at 64° to its shortest bond (to Ta)", "isotope": "17O", "quadrupole_coupling_size_MHz": 1.61, "highest_NQR_line_MHz": 0.445}, "O5": {"Vzz_1e21_V_per_m2": -2.25, "asymmetry": 0.29, "Vzz_axis": "at 77° to its shortest bond (to Ta)", "isotope": "17O", "quadrupole_coupling_size_MHz": 1.39, "highest_NQR_line_MHz": 0.411}, "O6": {"Vzz_1e21_V_per_m2": 2.59, "asymmetry": 0.61, "Vzz_axis": "towards a neighbouring Fe", "isotope": "17O", "quadrupole_coupling_size_MHz": 1.6, "highest_NQR_line_MHz": 0.452}, "O7": {"Vzz_1e21_V_per_m2": -2.67, "asymmetry": 0.82, "Vzz_axis": "at 60° to its shortest bond (to Ta)", "isotope": "17O", "quadrupole_coupling_size_MHz": 1.65, "highest_NQR_line_MHz": 0.45}, "O8": {"Vzz_1e21_V_per_m2": -2.04, "asymmetry": 0.71, "Vzz_axis": "at 67° to its shortest bond (to Ta)", "isotope": "17O", "quadrupole_coupling_size_MHz": 1.26, "highest_NQR_line_MHz": 0.35}, "O9": {"Vzz_1e21_V_per_m2": 2.55, "asymmetry": 0.31, "Vzz_axis": "towards a neighbouring Fe", "isotope": "17O", "quadrupole_coupling_size_MHz": 1.58, "highest_NQR_line_MHz": 0.465}, "O10": {"Vzz_1e21_V_per_m2": 1.81, "asymmetry": 0.81, "Vzz_axis": "towards a neighbouring Ta", "isotope": "17O", "quadrupole_coupling_size_MHz": 1.12, "highest_NQR_line_MHz": 0.306}, "O11": {"Vzz_1e21_V_per_m2": 2.46, "asymmetry": 0.46, "Vzz_axis": "towards a neighbouring Fe", "isotope": "17O", "quadrupole_coupling_size_MHz": 1.52, "highest_NQR_line_MHz": 0.439}}}, "structure": {"cell": {"a": 15.875, "b": 9.107, "c": 11.958, "beta": 90.17}, "sites": [["Ba", "4e", 0, 0.1022, 0.25], ["Ba", "8f", 0.2083, 0.3035, 0.7502], ["Fe", "8f", 0.1236, 0.3776, 0.4075], ["Ta", "8f", 0.0019, 0.2549, 0.9072], ["Ta", "8f", 0.1224, 0.3794, 0.0965], ["Ta", "8f", 0.1697, 0.0099, 0.5009], ["O", "4e", 0, 0.701, 0.25], ["O", "8f", 0.0019, 0.2939, 0.0722], ["O", "8f", 0.0833, 0.1016, 0.6003], ["O", "8f", 0.0836, 0.1016, 0.9], ["O", "8f", 0.0991, 0.4005, 0.5766], ["O", "8f", 0.1016, 0.3964, 0.9251], ["O", "8f", 0.1032, 0.3915, 0.2489], ["O", "8f", 0.1575, 0.1754, 0.0955], ["O", "8f", 0.157, 0.1708, 0.3997], ["O", "8f", 0.2414, 0.4288, 0.1012], ["O", "8f", 0.244, 0.4275, 0.3989]], "relaxed_in": "r²SCAN+U (U = 2.5 eV on Fe)", "starting_structure": "a calculated one from the Materials Project"}, "ground_state": {"method": "r²SCAN+U", "program": "dft", "energy_above_hull_meV_per_atom": 17, "magnetic_order": "antiferromagnetic"}, "notes_on_the_results": {"notes": ["By Löwdin's projections, O4's p orbital along the axis of Vzz holds 1.69 electrons, and the two across it 1.64 each on average; O6's p orbital along the axis of Vzz holds 1.66 electrons, and the two across it 1.70 each on average; O7's p orbital along the axis of Vzz holds 1.70 electrons, and the two across it 1.64 each on average. These counts move charge from anions to cations, so they compare only between sites with like neighbours, and to about 0.03 electron. In our tests an imbalance of under 0.2 electron followed the gradient poorly.", "Where the asymmetry is near 1, Vzz's sign and axis say little."]}, "run_times": {"this_property": ["r²SCAN+U single point with electric field gradients (64 atoms, 48 k-points, spin-polarised): 3.1 min on 16 vCPUs (AMD EPYC).", "r²SCAN+U single point (64 atoms, 48 k-points, spin-polarised): 8.8 min on 16 vCPUs (Intel Xeon).", "Together these used 3.2 vCPU-hours."]}}